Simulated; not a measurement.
{"material": "amorphous SiO₂/largely crystalline HfO₂ with an oxide layer of 50% Mg and 50% Y", "family": "dipole layers between amorphous silica and largely crystalline hafnia", "design": {"dopant": "Mg", "codopant": "Y", "share": 50}, "added_cations_1e14_per_cm2": {"Mg": 3.63, "Y": 3.63}, "method": "Learned potentials made this structure. NEP89 quenched the two films, and PET-MAD relaxed them, and then, with every mass set to 25 u, melted the middle of the stack at 5000 K, held it at 3200 K for 4.5 ps, cooled it to 1400 K in 9 ps and then to 100 K, and relaxed it. r²SCAN at 500 eV (PAW, Γ point, dipole correction) then relaxed it for up to 12 steps, towards 0.12 eV/Å. Atoms tagged 0 stayed where the potentials put them, and those tagged 2 moved as one body. The undoped stacks' and crystalline oxides' values were calculated beforehand in the DFT code, with the same PAW files. A threshold shift is the vacuum step of a blank, which is the same stack with a layer of HfO₂, less this stack's.", "check_against_measurements": "This method missed its check: for six elements, differences between mean shifts were 0.32 V off, where 0.25 was allowed and predicting no change gives 0.44. That supports a large change's direction, and not its size. The other quantities are unchecked. Measured with Y alone, in other stacks: −0.14 V for 0.1 nm of its oxide, and −0.22 V for 0.7 nm (Zheng et al., IEEE Transactions on Electron Devices, 2022).", "limits": "There is no silicon channel, gate metal or fixed charge, and the layer was put at the interface by hand. The potentials have no explicit long-range electrostatics. PET-MAD's energies favour large dipoles more than r²SCAN's do, so it probably exaggerates differences between layers. The slab's free faces can set its gap. The melt's height is fixed by an assumed volume for each oxide, which the added thickness mostly repeats.", "note": "This is one small glass. Its step scatters from glass to glass by 0.6 to 1.2 V, depending on the layer, so only the mean of many is a prediction. A state's shares are as the DFT code divides it among the atoms, and another division would give other shares.", "zero_of_the_shifts": "The blank only adds HfO₂ to HfO₂, which should shift nothing, yet its vacuum step lies 0.26 ± 0.05 V from that of the stack with no layer, for an unknown cause. So the zero of these shifts is unsure by about that much, and those from the blank were mostly more negative than the measured ones.", "threshold_shift_of_all_cells_V": {"mean": -0.422, "standard_error": 0.072, "cells": 128, "mean_from_the_stack_with_no_layer": -0.158}, "r2SCAN": {"vacuum_step_hafnia_less_silica_eV": -1.267, "slab_gap_eV": 4.192, "highest_filled_state_shares": {"O": 0.95, "Si": 0.04, "Hf": 0.0, "Y": 0.0, "Mg": 0.01}, "lowest_empty_state_shares": {"O": 0.39, "Si": 0.0, "Hf": 0.61, "Y": 0.0, "Mg": 0.0}, "threshold_shift_V": 0.26, "largest_force_left_eV_per_angstrom": 0.368, "dopants": {"Mg": {"effective_coordination_number": 4.38, "oxygen_bond_angstrom": 2.042, "share_of_its_oxygens_on_Si": 0.47, "share_of_its_oxygens_on_Hf": 0.63}, "Y": {"effective_coordination_number": 5.82, "oxygen_bond_angstrom": 2.293, "share_of_its_oxygens_on_Si": 0.27, "share_of_its_oxygens_on_Hf": 0.82}}, "Si_O_Si_bridges": 43, "oxygens_on_one_Si": 10, "O_O_bonds": 0}, "structure_from_the_learned_potentials": {"cell_angstrom": [10.5, 10.5, 28.0], "elements": "O Si O Si O O O O O O Si O Si O O O O Si O Si O O O Si O O Si O O O O Si Si Si O O Si O Si O O O O O O O Si Si Si O Si O Si Si O Si O O O O Si O Si Si O O O O O O Si O O Hf O O Hf Hf Hf Hf O Hf O O Hf O Hf Hf Hf Hf O Hf O O O Hf O O Hf Hf O O O O O O O O O O O Hf Hf O O O O O Hf O Hf Hf O Hf Hf O O O Hf O O O O O O O Hf O O O O O O O O O O Y O O O O Mg Mg Mg Y Y O Mg Y O O", "tags": "011100111010010010100100011001100000111000110001110100000111101111111011211212222112122221111221122112222122121211212221211211122221121111121211111111111111111111", "positions_angstrom": [[3.092, 1.121, 7.401], [10.471, 8.514, 11.381], [5.236, 6.079, 9.729], [5.654, 9.375, 10.605], [2.183, 6.984, 5.61], [3.866, 6.94, 7.65], [1.848, 2.244, 9.358], [10.158, 7.884, 9.936], [2.482, 0.824, 11.5], [9.058, 6.115, 8.319], [2.545, 9.883, 10.68], [5.565, 9.463, 7.242], [1.804, 0.98, 8.366], [0.288, 5.368, 10.134], [3.583, 2.873, 5.587], [0.832, 9.074, 6.248], [8.708, 1.452, 10.391], [8.568, 6.41, 6.808], [1.822, 10.133, 9.262], [7.041, 9.083, 7.804], [3.903, 4.361, 7.884], [10.235, 7.56, 12.631], [1.005, 6.893, 7.921], [4.42, 4.039, 6.37], [9.868, 6.897, 5.919], [5.868, 8.07, 11.533], [5.757, 1.956, 10.906], [9.535, 0.22, 5.24], [8.294, 2.97, 7.869], [10.415, 1.794, 12.368], [4.04, 9.396, 10.317], [8.001, 0.454, 5.773], [0.483, 0.132, 5.975], [3.167, 1.306, 5.796], [6.786, 10.088, 5.035], [8.024, 4.979, 6.186], [1.678, 5.202, 10.929], [7.006, 5.725, 11.704], [7.592, 4.212, 11.823], [7.524, 7.674, 7.05], [7.779, 2.079, 5.594], [0.487, 0.898, 7.422], [6.748, 9.163, 9.405], [8.558, 4.196, 13.094], [7.997, 10.326, 7.302], [5.934, 3.531, 6.576], [3.774, 6.914, 6.006], [8.021, 2.61, 9.453], [2.647, 2.286, 10.756], [1.665, 8.783, 11.515], [7.532, 3.424, 6.518], [4.508, 5.939, 12.347], [3.947, 5.738, 8.757], [5.308, 9.598, 5.645], [4.627, 8.132, 5.294], [0.841, 7.464, 6.397], [4.285, 0.281, 5.228], [6.447, 2.147, 9.462], [5.848, 0.354, 11.351], [9.776, 9.924, 11.431], [9.175, 0.857, 11.885], [4.343, 5.45, 5.542], [10.402, 6.542, 9.078], [5.59, 6.436, 11.324], [8.222, 3.951, 10.339], [1.815, 5.89, 12.367], [2.053, 3.647, 11.424], [2.744, 5.671, 9.82], [8.116, 0.549, 13.102], [1.712, 0.873, 5.163], [3.068, 10.168, 15.298], [4.238, 2.475, 10.701], [3.836, 3.098, 20.958], [6.801, 8.421, 17.351], [7.532, 3.149, 17.421], [9.037, 8.345, 22.913], [9.024, 10.112, 15.523], [10.334, 3.094, 22.541], [2.422, 8.346, 21.44], [5.086, 3.094, 22.543], [6.557, 10.094, 21.151], [6.714, 1.244, 17.61], [2.938, 3.092, 13.88], [9.086, 6.593, 20.955], [9.577, 10.025, 18.862], [9.037, 1.347, 22.913], [10.334, 6.593, 22.541], [10.335, 10.093, 22.542], [7.671, 1.344, 21.437], [0.993, 4.699, 16.67], [2.999, 8.325, 19.251], [3.613, 3.176, 18.806], [5.356, 7.012, 17.548], [9.086, 10.093, 20.956], [3.788, 8.347, 22.916], [6.605, 5.034, 17.11], [10.046, 1.266, 14.988], [3.787, 4.851, 22.917], [2.421, 4.847, 21.441], [3.733, 6.394, 18.687], [4.8, 1.86, 17.672], [0.978, 4.844, 22.963], [3.787, 1.347, 22.916], [9.037, 4.846, 22.914], [1.309, 6.596, 21.152], [2.373, 6.293, 17.276], [9.088, 3.094, 20.955], [6.23, 8.343, 22.961], [7.804, 1.448, 19.311], [6.559, 3.094, 21.152], [10.154, 3.055, 16.995], [5.085, 10.093, 22.542], [1.045, 2.224, 13.941], [0.105, 10.137, 16.986], [6.23, 1.344, 22.964], [7.912, 8.408, 19.305], [1.308, 3.094, 21.154], [1.308, 10.096, 21.153], [7.672, 4.844, 21.438], [8.083, 5.069, 15.615], [2.421, 1.346, 21.442], [9.159, 6.624, 18.9], [2.476, 3.266, 17.049], [7.671, 8.345, 21.438], [3.759, 10.109, 18.761], [2.566, 4.804, 19.391], [2.742, 1.292, 19.278], [3.836, 10.095, 20.958], [5.085, 6.593, 22.541], [6.558, 6.594, 21.151], [3.837, 6.597, 20.957], [7.941, 4.883, 19.302], [7.066, 9.046, 15.434], [0.979, 8.344, 22.965], [2.349, 8.889, 14.611], [5.436, 4.227, 15.772], [9.154, 3.135, 18.767], [10.485, 8.161, 18.636], [10.361, 1.387, 18.937], [0.979, 1.344, 22.965], [3.041, 9.731, 16.9], [6.23, 4.843, 22.963], [7.134, 1.279, 15.602], [9.78, 8.376, 15.194], [4.987, 4.635, 18.517], [5.661, 9.945, 18.227], [0.337, 3.847, 14.735], [9.319, 6.291, 14.308], [4.499, 0.24, 14.777], [6.441, 2.977, 11.99], [7.955, 6.788, 17.316], [10.376, 5.12, 18.322], [6.405, 0.008, 14.191], [0.867, 1.461, 17.092], [1.661, 7.594, 13.308], [4.168, 2.538, 15.539], [1.146, 8.145, 16.609], [8.154, 10.164, 17.417], [3.298, 4.702, 12.973], [8.57, 3.032, 15.117], [0.694, 6.274, 15.395], [2.138, 1.043, 15.355]]}, "structure_after_r2SCAN": {"cell_angstrom": [10.5, 10.5, 28.0], "elements": "O Si O Si O O O O O O Si O Si O O O O Si O Si O O O Si O O Si O O O O Si Si Si O O Si O Si O O O O O O O Si Si Si O Si O Si Si O Si O O O O Si O Si Si O O O O O O Si O O Hf O O Hf Hf Hf Hf O Hf O O Hf O Hf Hf Hf Hf O Hf O O O Hf O O Hf Hf O O O O O O O O O O O Hf Hf O O O O O Hf O Hf Hf O Hf Hf O O O Hf O O O O O O O Hf O O O O O O O O O O Y O O O O Mg Mg Mg Y Y O Mg Y O O", "tags": "011100111010010010100100011001100000111000110001110100000111101111111011211212222112122221111221122112222122121211212221211211122221121111121211111111111111111111", "positions_angstrom": [[3.092, 1.121, 7.401], [10.4, 8.557, 11.243], [5.252, 6.147, 9.709], [5.668, 9.452, 10.612], [2.183, 6.984, 5.61], [3.866, 6.94, 7.65], [1.8, 2.264, 9.322], [10.109, 7.995, 9.772], [2.492, 0.868, 11.487], [9.058, 6.115, 8.319], [2.526, 9.903, 10.705], [5.565, 9.463, 7.242], [1.804, 0.98, 8.366], [0.322, 5.512, 10.217], [3.583, 2.873, 5.587], [0.832, 9.074, 6.248], [8.671, 1.526, 10.331], [8.568, 6.41, 6.808], [1.867, 10.139, 9.253], [7.041, 9.083, 7.804], [3.903, 4.361, 7.884], [10.011, 7.553, 12.416], [1.005, 6.893, 7.921], [4.42, 4.039, 6.37], [9.868, 6.897, 5.919], [6.007, 8.167, 11.519], [5.689, 2.032, 10.845], [9.535, 0.22, 5.24], [8.294, 2.97, 7.869], [10.569, 1.831, 12.096], [4.047, 9.426, 10.409], [8.001, 0.454, 5.773], [0.483, 0.132, 5.975], [3.167, 1.306, 5.796], [6.786, 10.088, 5.035], [8.024, 4.979, 6.186], [1.71, 5.25, 11.014], [7.057, 5.811, 11.685], [7.577, 4.276, 11.681], [7.524, 7.674, 7.05], [7.779, 2.079, 5.594], [0.487, 0.898, 7.422], [6.735, 9.255, 9.392], [8.666, 4.051, 12.8], [7.997, 10.326, 7.302], [5.934, 3.531, 6.576], [3.774, 6.914, 6.006], [7.948, 2.638, 9.404], [2.592, 2.337, 10.717], [1.568, 8.818, 11.467], [7.532, 3.424, 6.518], [4.593, 6.158, 12.346], [3.947, 5.738, 8.757], [5.308, 9.598, 5.645], [4.627, 8.132, 5.294], [0.841, 7.464, 6.397], [4.285, 0.281, 5.228], [6.391, 2.132, 9.4], [5.88, 0.44, 11.385], [9.714, 9.97, 11.274], [9.294, 0.953, 11.731], [4.343, 5.45, 5.542], [10.396, 6.574, 9.074], [5.657, 6.544, 11.284], [8.089, 4.045, 10.164], [1.905, 5.982, 12.42], [1.876, 3.627, 11.418], [2.789, 5.584, 9.858], [8.355, 0.68, 13.073], [1.712, 0.873, 5.163], [3.142, 10.286, 14.837], [4.177, 2.514, 10.576], [3.868, 3.461, 20.477], [6.95, 8.74, 16.916], [7.465, 3.492, 16.997], [9.068, 8.707, 22.431], [9.228, 10.534, 14.984], [10.365, 3.456, 22.06], [2.454, 8.709, 20.959], [5.117, 3.457, 22.061], [6.589, 10.457, 20.669], [6.726, 1.554, 17.18], [3.26, 3.196, 13.475], [9.118, 6.956, 20.474], [9.601, 10.525, 18.38], [9.068, 1.709, 22.431], [10.365, 6.956, 22.059], [10.366, 10.456, 22.06], [7.702, 1.707, 20.956], [1.034, 5.074, 16.278], [3.051, 8.668, 18.737], [3.555, 3.494, 18.326], [5.558, 7.262, 17.084], [9.117, 10.456, 20.474], [3.819, 8.71, 22.435], [6.416, 5.309, 16.579], [10.199, 1.791, 14.755], [3.819, 5.213, 22.436], [2.453, 5.21, 20.96], [3.809, 6.723, 18.229], [4.802, 2.086, 17.37], [1.009, 5.207, 22.482], [3.819, 1.71, 22.434], [9.069, 5.208, 22.432], [1.34, 6.959, 20.671], [2.525, 6.615, 16.738], [9.119, 3.457, 20.473], [6.262, 8.706, 22.48], [7.87, 1.727, 18.843], [6.59, 3.456, 20.671], [10.053, 3.598, 16.522], [5.116, 10.456, 22.061], [1.28, 2.548, 13.525], [0.221, 10.538, 16.628], [6.261, 1.706, 22.482], [7.878, 8.72, 18.791], [1.34, 3.457, 20.672], [1.34, 10.459, 20.671], [7.703, 5.207, 20.956], [7.77, 5.426, 15.083], [2.452, 1.708, 20.96], [9.263, 6.998, 18.423], [2.409, 3.45, 16.646], [7.702, 8.707, 20.956], [3.834, 10.497, 18.298], [2.588, 5.192, 18.902], [2.733, 1.621, 18.845], [3.868, 10.458, 20.476], [5.116, 6.956, 22.06], [6.589, 6.956, 20.669], [3.868, 6.96, 20.476], [7.934, 5.322, 18.804], [7.409, 9.163, 14.871], [1.011, 8.707, 22.484], [2.47, 8.926, 14.327], [5.142, 4.535, 15.356], [9.136, 3.593, 18.306], [10.509, 8.595, 18.3], [10.375, 1.876, 18.43], [1.011, 1.706, 22.484], [3.118, 10.058, 16.486], [6.261, 5.206, 22.482], [6.792, 1.718, 15.146], [10.242, 9.006, 14.566], [4.968, 4.942, 18.09], [5.728, 10.222, 17.707], [0.848, 4.2, 14.422], [8.837, 7.194, 14.344], [4.596, 0.246, 14.32], [6.375, 3.081, 11.889], [8.359, 7.32, 16.646], [10.458, 5.443, 18.056], [6.476, 0.165, 13.752], [0.854, 1.928, 16.561], [1.295, 7.625, 13.388], [4.372, 2.529, 15.091], [1.257, 8.548, 16.369], [8.211, 10.566, 16.846], [3.479, 5.109, 13.335], [8.568, 3.397, 14.783], [0.38, 6.695, 15.237], [2.256, 1.185, 14.795]]}, "run_times": ["melt and quench of 2 cells with the learned potential PET-MAD, 64 runs (162 atoms): 3,751 to 5,517 s each on 4 vCPUs (AMD EPYC).", "r²SCAN relaxation, 128 runs (162 atoms): 134 to 1,151 s each on 16 vCPUs (AMD EPYC, Intel Xeon).", "HSE06 single point, 4 runs (162 atoms): 426 to 586 s each on 16 vCPUs (AMD EPYC)."]}